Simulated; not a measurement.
{"formula": "RbGeIO6", "space_group": "P312", "property": "infrared spectrum", "method": {"name": "r²SCAN, from the harmonic vibrations at Γ and the Born charges", "program": "our DFT code", "known_error": "In our tests of r²SCAN on 200 measured infrared and Raman lines of 41 crystals, half of the frequencies were within 1.6% and nine in ten within 7%, soft ones worst, but no intensity was compared with a measurement."}, "notes": ["By symmetry, the optical modes are 3A1, seen in Raman spectra alone; 5A2, seen in infrared spectra alone; and 8E, seen in both Raman and infrared spectra.", "Only a few kinds of bond are examined in naming a mode's motion, so it may also stretch others.", "The lines are at their harmonic, transverse frequencies. Stability away from Γ wasn't calculated. Intensities are areas, averaged over directions and for a mole of the formula as it's written. A relative one has the largest as 100, and is null where symmetry forbids the line. Brackets give the direction of the field that is absorbed. Only the main shares of the kinetic energy are given.", "The values leave out spin–orbit coupling.", "The remaining notes are on the crystal's structure and ground state.", "The gap in r²SCAN is typically 20 to 30% too narrow, by our tests."], "structure": {"cell": {"a": 5.035, "c": 6.434}, "sites": [["Rb", "1a", 0, 0, 0], ["Ge", "1d", "1/3", "2/3", 0.5], ["I", "1f", "2/3", "1/3", 0.5], ["O", "6l", 0.3835, 0.002, 0.6663]], "relaxed_in": "r²SCAN", "starting_structure": "a calculated one from the Materials Project"}, "values": {"infrared_active_lines": 13, "strongest_line_cm-1": 535, "its_intensity_km_per_mol": 2226, "total_intensity_km_per_mol": 4453, "highest_polar_longitudinal_frequency_cm-1": 746, "lines": [{"frequency_cm-1": 71, "symmetry": "E (⊥ c)", "relative_intensity": 2, "raman_active": true, "kinetic_energy": "Rb 77%"}, {"frequency_cm-1": 115, "symmetry": "A2 (∥ c)", "relative_intensity": 2, "raman_active": false, "kinetic_energy": "Rb 76%"}, {"frequency_cm-1": 175, "symmetry": "A2 (∥ c)", "relative_intensity": 0, "raman_active": false, "kinetic_energy": "Ge 60%, I 36%"}, {"frequency_cm-1": 225, "symmetry": "E (⊥ c)", "relative_intensity": 0, "raman_active": true, "kinetic_energy": "O 100%"}, {"frequency_cm-1": 275, "symmetry": "A2 (∥ c)", "relative_intensity": 0, "raman_active": false, "kinetic_energy": "O 95%"}, {"frequency_cm-1": 308, "symmetry": "A1", "relative_intensity": null, "raman_active": true, "kinetic_energy": "O 100%"}, {"frequency_cm-1": 324, "symmetry": "E (⊥ c)", "relative_intensity": 57, "raman_active": true, "kinetic_energy": "O 68%, Ge 32%"}, {"frequency_cm-1": 363, "symmetry": "E (⊥ c)", "relative_intensity": 0, "raman_active": true, "kinetic_energy": "Ge 40%, I 36%, O 24%"}, {"frequency_cm-1": 457, "symmetry": "E (⊥ c)", "relative_intensity": 9, "raman_active": true, "kinetic_energy": "O 94%", "motion": "stretches Ge–O"}, {"frequency_cm-1": 535, "symmetry": "E (⊥ c)", "relative_intensity": 100, "raman_active": true, "kinetic_energy": "O 87%", "motion": "stretches Ge–O and I–O"}, {"frequency_cm-1": 589, "symmetry": "A2 (∥ c)", "relative_intensity": 4, "raman_active": false, "kinetic_energy": "O 89%", "motion": "stretches Ge–O"}, {"frequency_cm-1": 620, "symmetry": "E (⊥ c)", "relative_intensity": 0, "raman_active": true, "kinetic_energy": "O 99%", "motion": "stretches I–O"}, {"frequency_cm-1": 659, "symmetry": "A1", "relative_intensity": null, "raman_active": true, "kinetic_energy": "O 100%", "motion": "stretches Ge–O"}, {"frequency_cm-1": 698, "symmetry": "A2 (∥ c)", "relative_intensity": 19, "raman_active": false, "kinetic_energy": "O 76%, I 19%", "motion": "stretches I–O"}, {"frequency_cm-1": 704, "symmetry": "A1", "relative_intensity": null, "raman_active": true, "kinetic_energy": "O 100%", "motion": "stretches I–O"}, {"frequency_cm-1": 714, "symmetry": "E (⊥ c)", "relative_intensity": 7, "raman_active": true, "kinetic_energy": "O 95%", "motion": "stretches I–O"}]}, "ground_state": {"method": "r²SCAN", "program": "our DFT code", "energy_above_hull_meV_per_atom": 19, "magnetic_order": "none"}, "repeats": [{"of": "the infrared spectrum", "report": ["Where the record gives no value, any figure that this repeat has for it isn't a value either.", "The force constants were calculated again, by displacements in VASP with r²SCAN, on the first calculation's structure, with no atom relaxed again. The highest mode lies at 711 cm⁻¹. The line at 535 cm⁻¹ moves to 538. The strengths rest on Born charges from finite fields in VASP with r²SCAN. The strongest line, at 538 cm⁻¹ and of symmetry E, has 2252 km/mol for each formula unit. All the infrared modes together have 4398, or 31.14 km/mol for each Å³. The strongest has 51% of the whole spectrum's strength."]}], "notes_on_the_results": {"notes": ["The Born charges, as means over directions and each element's atoms, are 1.32 for Rb, 3.61 for Ge, 4.67 for I and −1.60 for O. A line's dipole needn't follow from the mean Born charges, since their principal values run from 1.09 to 1.78 for Rb, from 1.70 to 4.57 for Ge, from 2.84 to 5.58 for I and from −2.46 to −0.95 for O."]}, "run_times": {"this_property": ["Our DFT code, r²SCAN DFPT Γ-point phonons, permittivity and Born charges with their ground state (9 atoms, 81 k-points, further k-points of its own for the field's response): 42 s on 4 vCPUs (Intel Xeon 6975P-C)."]}}